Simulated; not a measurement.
{"series": "Ions by the loss of NEtMe from Ta(NtBu)(NEtMe)ₙ, in the gas", "what_changes": "the number of NEtMe ligands, n", "about": "These values are gathered from the members' own records, and the series may have further members that aren't given here. A pair of members is compared in the methods that have both. The methods disagree on it if two put it in opposite orders, each by more than any stated margin, and it's otherwise too close to tell if one is within that margin. Signs are counted likewise. A percentage is null where the mean size is within the margin. Agreement between methods doesn't show that they're right.", "quantities": [{"quantity": "the threshold at 0 K of dissociative attachment, with the electron on what is lost, in eV", "methods_and_checks": ["A threshold is the least energy that an electron has to bring for the parts at rest, with no barrier or resonance calculated, and a negative one means that the step gives out energy. Single points in PySCF, in a triple-zeta basis with diffuse functions (quadruple zeta for CCSD(T)), on ωB97X-D3(BJ) structures, with a shared spin–orbit shift and, unless the value is vertical, zero-point energy. A member may never have been made. Each ion has the lowest form that any start reached. Other isomers weren't searched for, and may lie lower. Thresholds of attachment aren't checked against measurements."], "members": [{"member": "e⁻ + Ta(NtBu)(NEtMe) → Ta(NtBu) + NEtMe⁻", "ωB97M-V": 3.09, "PBE0-D3(BJ)": 3.19, "r²SCAN-D4": 3.24, "B2GP-PLYP-D3(BJ)": 3.29}, {"member": "e⁻ + Ta(NtBu)(NEtMe)2 → Ta(NtBu)(NEtMe) + NEtMe⁻", "ωB97M-V": 3.36, "PBE0-D3(BJ)": 3.42, "r²SCAN-D4": 3.41, "B2GP-PLYP-D3(BJ)": 3.38}, {"member": "e⁻ + Ta(NtBu)(NEtMe)3 → Ta(NtBu)(NEtMe)2 + NEtMe⁻", "ωB97M-V": 3.43, "PBE0-D3(BJ)": 3.39, "r²SCAN-D4": 3.24, "B2GP-PLYP-D3(BJ)": 3.58}], "agreement": {"margin": 0.05, "all methods": {"on_each_member's_sign": {"agree": 3, "disagree": 0}, "on_each_pair's_order": {"agree": 1, "disagree": 1, "too_close_to_tell": 1}}, "PBE0-D3(BJ) against ωB97M-V": {"on_each_member's_sign": {"agree": 3, "disagree": 0}, "on_each_pair's_order": {"agree": 2, "disagree": 0, "too_close_to_tell": 1}, "mean_difference": 0.04, "mean_absolute_difference_as_percent_of_the_mean_size": 2.0, "mean_absolute_difference_in_changes_between_members_as_percent_of_their_mean_size": 41.2}, "r²SCAN-D4 against ωB97M-V": {"on_each_member's_sign": {"agree": 3, "disagree": 0}, "on_each_pair's_order": {"agree": 1, "disagree": 1, "too_close_to_tell": 1}, "mean_difference": 0.00333, "mean_absolute_difference_as_percent_of_the_mean_size": 3.9, "mean_absolute_difference_in_changes_between_members_as_percent_of_their_mean_size": 100.0}, "B2GP-PLYP-D3(BJ) against ωB97M-V": {"on_each_member's_sign": {"agree": 3, "disagree": 0}, "on_each_pair's_order": {"agree": 3, "disagree": 0}, "mean_difference": 0.123, "mean_absolute_difference_as_percent_of_the_mean_size": 3.7, "mean_absolute_difference_in_changes_between_members_as_percent_of_their_mean_size": 52.9}}}, {"quantity": "the threshold at 0 K of dissociative ionisation, in eV", "methods_and_checks": ["A threshold is the least energy that an electron has to bring for the parts at rest, with no barrier or resonance calculated, and a negative one means that the step gives out energy. Single points in PySCF, in a triple-zeta basis with diffuse functions (quadruple zeta for CCSD(T)), on ωB97X-D3(BJ) structures, with a shared spin–orbit shift and, unless the value is vertical, zero-point energy. A member may never have been made. Each ion has the lowest form that any start reached. Other isomers weren't searched for, and may lie lower. The check that follows covers only the members that are marked as within it. On 16 measured thresholds of dissociative ionisation (of halomethanes, three hydrides and three carbonyls), ωB97M-V is off by a mean of 0.25 eV (2.1%), which passes the limit of 3% that was set beforehand, as do its trends."], "members": [{"member": "e⁻ + Ta(NtBu)(NEtMe) → Ta(NtBu)⁺ + NEtMe + 2 e⁻", "note": "The methods disagree on the spin of Ta(NtBu)⁺: the triplet is lower in PBE0-D3(BJ) and r²SCAN-D4, by up to 0.06 eV. The relaxed Ta(NtBu)⁺ is taken as the singlet in every method. In ωB97M-V, Ta(NtBu)⁺ is a mixture of spins (⟨S²⟩ is 0.63, against 0.00 for a pure singlet), and no energy is corrected for that.", "ωB97M-V": 10.54, "PBE0-D3(BJ)": 10.42, "r²SCAN-D4": 10.38, "B2GP-PLYP-D3(BJ)": 10.63}, {"member": "e⁻ + Ta(NtBu)(NEtMe)2 → Ta(NtBu)(NEtMe)⁺ (rearranged) + NEtMe + 2 e⁻", "note": "Ta(NtBu)(NEtMe)⁺ has 1 new Ta–C contact at a bonding distance (2.64 Å). So this value isn't comparable with an intact ion's.", "ωB97M-V": 9.79, "PBE0-D3(BJ)": 9.54, "r²SCAN-D4": 9.46, "B2GP-PLYP-D3(BJ)": 9.65}, {"member": "e⁻ + Ta(NtBu)(NEtMe)3 → Ta(NtBu)(NEtMe)2⁺ (rearranged) + NEtMe + 2 e⁻", "note": "Ta(NtBu)(NEtMe)2⁺ has 2 new Ta–C contacts at a bonding distance (2.62, 2.76 Å) and 1 new Ta–H contact at a bonding distance (2.30 Å). So this value isn't comparable with an intact ion's.", "ωB97M-V": 9.68, "PBE0-D3(BJ)": 9.42, "r²SCAN-D4": 9.3, "B2GP-PLYP-D3(BJ)": 9.55}], "agreement": {"margin": 0.05, "all methods": {"on_each_member's_sign": {"agree": 3, "disagree": 0}, "on_each_pair's_order": {"agree": 3, "disagree": 0}}, "PBE0-D3(BJ) against ωB97M-V": {"on_each_member's_sign": {"agree": 3, "disagree": 0}, "on_each_pair's_order": {"agree": 3, "disagree": 0}, "mean_difference": -0.21, "mean_absolute_difference_as_percent_of_the_mean_size": 2.1, "mean_absolute_difference_in_changes_between_members_as_percent_of_their_mean_size": 16.3}, "r²SCAN-D4 against ωB97M-V": {"on_each_member's_sign": {"agree": 3, "disagree": 0}, "on_each_pair's_order": {"agree": 3, "disagree": 0}, "mean_difference": -0.29, "mean_absolute_difference_as_percent_of_the_mean_size": 2.9, "mean_absolute_difference_in_changes_between_members_as_percent_of_their_mean_size": 25.6}, "B2GP-PLYP-D3(BJ) against ωB97M-V": {"on_each_member's_sign": {"agree": 3, "disagree": 0}, "on_each_pair's_order": {"agree": 3, "disagree": 0}, "mean_difference": -0.06, "mean_absolute_difference_as_percent_of_the_mean_size": 1.2, "mean_absolute_difference_in_changes_between_members_as_percent_of_their_mean_size": 26.7}}}, {"quantity": "the threshold at 0 K of dissociative attachment, with the electron on what remains, in eV", "methods_and_checks": ["A threshold is the least energy that an electron has to bring for the parts at rest, with no barrier or resonance calculated, and a negative one means that the step gives out energy. Single points in PySCF, in a triple-zeta basis with diffuse functions (quadruple zeta for CCSD(T)), on ωB97X-D3(BJ) structures, with a shared spin–orbit shift and, unless the value is vertical, zero-point energy. A member may never have been made. Each ion has the lowest form that any start reached. Other isomers weren't searched for, and may lie lower. Thresholds of attachment aren't checked against measurements."], "members": [{"member": "e⁻ + Ta(NtBu)(NEtMe) → Ta(NtBu)⁻ + NEtMe", "note": "In the reference determinant of B2GP-PLYP-D3(BJ), Ta(NtBu)⁻ is a mixture of spins (⟨S²⟩ is 2.39, against 2.00 for a pure triplet), which makes B2GP-PLYP-D3(BJ) less sure.", "ωB97M-V": 3.25, "PBE0-D3(BJ)": 3.13, "r²SCAN-D4": 3.12, "B2GP-PLYP-D3(BJ)": 3.63}, {"member": "e⁻ + Ta(NtBu)(NEtMe)2 → Ta(NtBu)(NEtMe)⁻ + NEtMe", "ωB97M-V": 3.23, "PBE0-D3(BJ)": 3.32, "r²SCAN-D4": 3.27, "B2GP-PLYP-D3(BJ)": 3.45}, {"member": "e⁻ + Ta(NtBu)(NEtMe)3 → Ta(NtBu)(NEtMe)2⁻ + NEtMe", "ωB97M-V": 3.46, "PBE0-D3(BJ)": 3.45, "r²SCAN-D4": 3.31, "B2GP-PLYP-D3(BJ)": 3.61}], "agreement": {"margin": 0.05, "all methods": {"on_each_member's_sign": {"agree": 3, "disagree": 0}, "on_each_pair's_order": {"agree": 0, "disagree": 1, "too_close_to_tell": 2}}, "PBE0-D3(BJ) against ωB97M-V": {"on_each_member's_sign": {"agree": 3, "disagree": 0}, "on_each_pair's_order": {"agree": 2, "disagree": 0, "too_close_to_tell": 1}, "mean_difference": -0.0133, "mean_absolute_difference_as_percent_of_the_mean_size": 2.2, "mean_absolute_difference_in_changes_between_members_as_percent_of_their_mean_size": 91.3}, "r²SCAN-D4 against ωB97M-V": {"on_each_member's_sign": {"agree": 3, "disagree": 0}, "on_each_pair's_order": {"agree": 1, "disagree": 0, "too_close_to_tell": 2}, "mean_difference": -0.08, "mean_absolute_difference_as_percent_of_the_mean_size": 3.2, "mean_absolute_difference_in_changes_between_members_as_percent_of_their_mean_size": 82.6}, "B2GP-PLYP-D3(BJ) against ωB97M-V": {"on_each_member's_sign": {"agree": 3, "disagree": 0}, "on_each_pair's_order": {"agree": 1, "disagree": 0, "too_close_to_tell": 2}, "mean_difference": 0.25, "mean_absolute_difference_as_percent_of_the_mean_size": 7.5, "mean_absolute_difference_in_changes_between_members_as_percent_of_their_mean_size": 100.0}}}]}